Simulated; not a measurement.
{"formula": "C5H7Cl3N2O", "space_group": "P2_1/c", "property": "effective masses", "method": {"name": "r²SCAN+rVV10 without spin–orbit coupling or phonons, as the bare bands' conductivity masses, averaged over each edge's carriers at 300 K", "program": "The DFT code and BoltzTraP2 26.3.1"}, "notes": ["A carrier's mass is the harmonic mean over directions.", "The distance to the next band is the least at one k-point, among the states within 0.1 eV of the edge.", "Coordinates of k are in the reciprocal axes of the conventional cell.", "The remaining notes are on the crystal's structure and ground state.", "In a crystal of molecules, the gap in r²SCAN+rVV10 was typically 35 to 45% narrower than by G₀W₀ in our tests."], "structure": {"cell": {"a": 6.57, "b": 16.8, "c": 7.71, "beta": 94.55}, "sites": [["C", "4e", 0.0197, 0.0219, 0.2309], ["C", "4e", 0.0433, 0.1656, 0.2553], ["C", "4e", 0.1183, 0.0915, 0.199], ["C", "4e", 0.1564, 0.5238, 0.1773], ["C", "4e", 0.2272, 0.5949, 0.1209], ["H", "4e", 0.0793, 0.5343, 0.6869], ["H", "4e", 0.0568, 0.2148, 0.7707], ["H", "4e", 0.1835, 0.7166, 0.1183], ["H", "4e", 0.2558, 0.2426, 0.1628], ["H", "4e", 0.3614, 0.6022, 0.0501], ["H", "4e", 0.432, 0.7009, 0.8335], ["H", "4e", 0.4531, 0.7376, 0.4839], ["O", "4e", 0.4775, 0.2174, 0.5658], ["N", "4e", 0.1259, 0.6623, 0.1553], ["N", "4e", 0.1247, 0.2359, 0.2255], ["Cl", "4e", 0.2446, 0.6598, 0.6149], ["Cl", "4e", 0.2804, 0.0633, 0.6329], ["Cl", "4e", 0.334, 0.0919, 0.0876]], "relaxed_in": "r²SCAN+rVV10", "starting_structure": "a measured one from the Crystallography Open Database"}, "values": {"electron_mass_mₑ": 4.4, "electron_masses_by_direction_mₑ": {"at 17° from [10−1]": 2.5, "at 22° from the normal to the bc plane": 4.8, "along b": 15}, "electron_density_of_states_mass_mₑ": 5.8, "effective_density_of_conduction_states_at_300_K_per_cm3": 3.5e+20, "conduction_bottom_at": "near k = (0, 0, 0.43)", "distance_to_the_next_conduction_band_eV": 0.0, "hole_mass_mₑ": 3.5, "hole_masses_by_direction_mₑ": {"along a": 1.8, "normal to the ab plane": 3.7, "along b": 40}, "hole_density_of_states_mass_mₑ": 4.9, "effective_density_of_valence_states_at_300_K_per_cm3": 2.8e+20, "valence_top_at": "near k = (0, 0, 0.43)", "distance_to_the_next_valence_band_eV": 0.0}, "ground_state": {"method": "r²SCAN+rVV10", "program": "dft", "energy_above_hull_meV_per_atom": 178, "magnetic_order": "none"}, "notes_on_the_results": {"on_the_method": {"known_error": "We have no test on crystals of molecules or on bands as narrow as its electrons' and holes', whose masses depend strongly on the functional, and whose real carriers often hop as small polarons."}}, "run_times": {"this_property": ["r²SCAN+rVV10 single point with band energies, 6 runs (72 atoms, 12 k-points): from 14 s (bands at 29 k-points) to 4.6 min (bands at 320 k-points) on 16 vCPUs, summing to 10 min.", "BoltzTraP2, band interpolation and Boltzmann transport (72 atoms, 8 bands, 188 irreducible k-points): 2 s on 4 vCPUs (AMD EPYC).", "Together these used 2.8 vCPU-hours."]}}